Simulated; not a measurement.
{"formula": "Pt2SnBi", "space_group": "Pmmn", "property": "optical response and colour of a metal", "method": {"name": "r²SCAN", "program": "dft", "known_error": "In our tests on 21 metals, its reflectance near 633 nm missed the measured one by 4 percentage points in the median, but by 19 to 28 in copper, TiN and AuAl₂, and in an earlier test by 38 in VN."}, "notes": ["The spectrum is that of independent particles, without local fields or spin–orbit coupling. The free electrons' damping isn't calculated, but taken as 0.1 eV. The transitions between bands are smeared by 0.1 eV, and their lifetimes, which would smooth peaks and dips, are left out.", "A reflectance is a flat surface's at normal incidence, and the colour is that of its mirror reflection in daylight. They and ε are means over polarisations. The film is free-standing and has that mean ε, and the sunlight is AM1.5G. The sphere is far smaller than the wavelength, and a value for a range is a mean over photon energy.", "The lowest plasmon is taken as the first energy at which ε₁ rises through zero with an ε₂ under 2, or under 5 if that zero is sharp. The strongest peak of energy loss can lie far higher. Over 8 eV ε₁ often grazes zero, so the plasmon can be many eV wide, and another zero could have counted. Its energy hasn't been tested against measurement."], "caution": "The crystal's structure or ground state is in some doubt; see the notes after the results.", "structure": {"origin_choice": 2, "cell": {"a": 4.193, "b": 5.534, "c": 7.469}, "sites": [["Pt", "4e", 0.25, 0.5026, 0.2324], ["Sn", "2a", 0.25, 0.25, 0.9209], ["Bi", "2b", 0.25, 0.75, 0.5823]], "relaxed_in": "r²SCAN", "starting_structure": "a guess, made by putting other elements into another crystal's structure, and relaxing or resizing it with learned potentials"}, "values": {"unscreened_plasma_energy_of_free_electrons_eV": 5.38, "least_unscreened_plasma_energy_over_polarisations_eV": 4.82, "polarisation_of_plasmon_and_onset": "along a", "lowest_plasmon_eV": 14.31, "interband_onset_eV": null, "reflectance_percent": {"450 nm": 59, "550 nm": 67, "633 nm": 69, "650 nm": 70}, "permittivity_at_633_nm": {"ε1": -14, "ε2": 20}, "interband_ε2": {"0.5 eV": 67, "0.75 eV": 58, "1 eV": 46, "1.25 eV": 48, "1.5 eV": 36, "2 eV": 20, "3 eV": 10, "5 eV": 7.6}, "plasmonic_quality_−ε1/ε2_at_633_nm": 0.67, "colour_CIELAB": {"L*": 85, "a*": 0, "b*": 7, "C*": 7}, "sunlight_absorbed_by_an_opaque_piece_percent": 31, "daylight_through_a_10_nm_film_percent": 23, "width_of_hyperbolic_range_eV": 0.0, "absorption_of_a_small_sphere_in_water_um2_per_um3": {"400 to 700 nm": 17, "700 to 1350 nm": 3.2}, "mean_interband_ε2_from_800_to_2500_nm": 50}, "ground_state": {"method": "r²SCAN", "program": "dft", "energy_above_hull_meV_per_atom": 3, "magnetic_order": "none"}, "notes_on_the_results": {"notes": ["The free electrons' plasma energy is 5.38 eV (5.7 along a, 4.8 along b and 5.6 along c). The plasmon is given for light polarised along a, where the crystal conducts best. With the transitions between bands, the lowest plasmon lies at 14.31 eV, where that polarisation's ε₁ rises through zero and ε₂, with the free electrons' part, is 1.3.", "For light polarised along a, the ε₂ of the transitions between bands is already over 1 at 0.3 eV, the lowest energy that is looked at, so no onset is given. A clear window, in which it stays under 1 just above the plasmon, is looked for only where the plasmon lies under 5 eV.", "At 633 nm, by axis, ε is −17 + 24i along a, −6.9 + 20i along b and −17 + 17i along c. Depending on the polarisation, it reflects 72% along a, 61% along b and 74% along c, a contrast of 12 points by the unrounded values.", "The absorption of a small sphere of it in water has no strong, clear peak between 0.5 and 5 eV, but rises to 73 μm² per μm³ by 5 eV. The sphere's plasmon needs ε₁ near −3.5 and a small ε₂.", "From 3.29 eV to 4.80 eV, ε₁ is negative for one polarisation and positive for another, and that is the widest of several such stretches. But to count as hyperbolic it has to be larger in size than ε₂ in both, and no such range is 0.05 eV wide. Within that stretch it comes nearest at 3.76 eV, where ε is −3.9 + 9.0i along a, 2.5 + 9.6i along b and −3.4 + 7.9i along c.", "The remaining notes are on the crystal's structure and ground state.", "Learned potentials relaxed some other structures of this formula and put them higher, and DFT didn't calculate them, so one may still be lower."]}, "run_times": {"this_property": ["r²SCAN single point with independent-particle optics (8 atoms, 360 k-points, 180-point k-mesh for the optics, 138 bands, k·p interpolation between the k-points): 1.8 min on 4 vCPUs (AMD EPYC)."]}}